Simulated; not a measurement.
{"material": "amorphous Al₀.₉Si₀.₁O₀.₃₄N₀.₈ on 4H-SiC", "family": "amorphous insulators on GaN and silicon carbide", "design": {"channel": "4H-SiC", "host": "Al", "guest": "Si", "share": 0.1, "nitrogen": 0.7}, "what": "one cell of amorphous Al₀.₉Si₀.₁O₀.₃₄N₀.₈", "formula": "Al55N49O21Si6", "method": "Quenched from the melt with the learned potential PET-MAD, which also gave the vibrations, and relaxed with its cell in r²SCAN (our DFT code). The gap with vibrations is from one snapshot, so its difference from the gap at rest is noisy. A gap is at Γ. It passes over one filled level for every 20 anions, and up to as many empty ones that are spread over fewer than ten atoms. Our DFT code is version 0.2.0, and VASP is version 6.6.1, in our patched build r10. PET-MAD gives forces in two ways, as the gradient of its energy and by a quicker direct prediction, which needn't agree with it. This cell was quenched with the gradient, and the glasses in the method's own check against measurements with the direct forces. The optical permittivity is from r²SCAN in VASP.", "check_against_measurements": {"summary": "Barriers for holes were compared with 18 photoemission values from three groups, mostly of simple oxides on GaN. A change of insulator within one group's values was 0.63 eV off, against 1.03 eV for predicting no change, but among the metal oxides alone it was hardly better than predicting no change. Barriers for electrons failed the same check (1.6 eV off, no better than no change), and oxynitrides, the interface's own dipole and the other properties are unchecked.", "properties": {"barrier for holes": {"bar": "missed, with an error in a change of 0.63 eV, where 0.5 was allowed and predicting no change gives 1.03", "least_change_taken_as_resolved": "0.65 eV"}}, "failed": {"barrier for electrons": "an error in a change of 1.63 eV, against a bar of 0.50 and 1.60 for predicting no change"}}, "known_limit": "Against 12 measured cases on GaN and SiC, ten of this method's conduction edges were within about 0.8 eV, as often high as low. MgO's was about 3 eV too low, and that of an oxide of Al and Ti 1.5 eV too high. So a change in the barrier for electrons between insulators was no better than predicting none.", "caveats": ["By our own rule, a cell is partly crystallised if its cations' strongest Bragg peak is over half a perfect crystal's. Glassy ones have 0.15 to 0.4 of it, and some lie between.", "The hybrid's gaps of these glasses can miss those of real films by about 2 eV either way. Silica's is 9.9 eV against a measured 8.9 (Afanas'ev and Stesmans, 2000), and MgO's barriers on GaN are 2.3 eV for holes and 0.1 for electrons, against a measured 1.2 and 2.8 (Supardan and colleagues, 2019)."], "quench_ps": 13.8, "partly_crystallised": false, "density_g_cm3": 3.113, "optical_permittivity_zz": 3.919, "gap_ev": {"r2scan": 3.161, "hse06": 3.974, "dielectric_dependent_pbe0": 4.752, "dielectric_dependent_pbe0_with_vibrations": 4.585}, "cations": {"Al": {"anions_around": 4.2, "median_bond_angstrom": 1.882}, "Si": {"anions_around": 4.0, "median_bond_angstrom": 1.741}}, "largest_force_left_ev_angstrom": 0.035, "structure_from_learned_potential": {"lattice_angstrom": [[11.263, 0.0, 0.0], [0.0, 11.263, 0.0], [0.0, 0.0, 11.263]], "sites_fractional": [["Al", 0.4678, 0.1709, 0.8359], ["O", 0.029, 0.2231, 0.4923], ["Al", 0.5355, 0.3908, 0.8772], ["Al", 0.1038, 0.307, 0.0147], ["N", 0.9561, 0.8233, 0.6749], ["N", 0.7529, 0.9168, 0.8236], ["Al", 0.2449, 0.1007, 0.9822], ["N", 0.2809, 0.4342, 0.5227], ["N", 0.3256, 0.7678, 0.9804], ["O", 0.658, 0.7303, 0.3085], ["Al", 0.5958, 0.2634, 0.1119], ["Al", 0.4562, 0.8667, 0.9411], ["Al", 0.1727, 0.4807, 0.2043], ["N", 0.4494, 0.5853, 0.6774], ["O", 0.4806, 0.3613, 0.1428], ["O", 0.5451, 0.2543, 0.9582], ["Al", 0.9618, 0.0224, 0.3199], ["Al", 0.3767, 0.3315, 0.6091], ["N", 0.2527, 0.7912, 0.2588], ["N", 0.1914, 0.4919, 0.7541], ["Al", 0.7941, 0.298, 0.2659], ["Al", 0.1422, 0.3274, 0.5085], ["Al", 0.3398, 0.3844, 0.0593], ["N", 0.4388, 0.6548, 0.4236], ["Al", 0.3512, 0.4906, 0.788], ["Al", 0.6956, 0.8581, 0.3909], ["Al", 0.1784, 0.7894, 0.9131], ["N", 0.5133, 0.0128, 0.9003], ["O", 0.4548, 0.0893, 0.5608], ["N", 0.1932, 0.9573, 0.0448], ["Al", 0.1963, 0.938, 0.3482], ["Al", 0.6517, 0.3768, 0.4353], ["N", 0.9053, 0.4159, 0.2617], ["N", 0.2587, 0.2257, 0.0879], ["Al", 0.8783, 0.4326, 0.0922], ["N", 0.1845, 0.4525, 0.0421], ["N", 0.7556, 0.3111, 0.1022], ["N", 0.7517, 0.0483, 0.0521], ["N", 0.9494, 0.9768, 0.1595], ["Al", 0.5896, 0.6167, 0.4026], ["N", 0.4056, 0.8126, 0.6117], ["O", 0.5481, 0.1198, 0.1647], ["O", 0.8062, 0.3549, 0.4862], ["N", 0.5488, 0.7421, 0.8951], ["N", 0.79, 0.7978, 0.5049], ["Al", 0.4846, 0.9988, 0.253], ["Al", 0.9995, 0.4962, 0.3772], ["Al", 0.8683, 0.187, 0.5062], ["O", 0.8256, 0.5804, 0.1304], ["O", 0.6588, 0.5448, 0.5295], ["Al", 0.9438, 0.8563, 0.5093], ["Al", 0.4992, 0.9343, 0.5415], ["Al", 0.3082, 0.8622, 0.1214], ["O", 0.6511, 0.2525, 0.3224], ["Al", 0.5701, 0.4685, 0.6502], ["Al", 0.2516, 0.159, 0.2446], ["Al", 0.7924, 0.5449, 0.2813], ["N", 0.75, 0.808, 0.0851], ["N", 0.4886, 0.6478, 0.1518], ["Al", 0.0922, 0.7436, 0.2467], ["N", 0.6196, 0.1654, 0.7446], ["Al", 0.9094, 0.416, 0.6049], ["N", 0.5371, 0.3367, 0.5452], ["N", 0.8866, 0.2705, 0.6807], ["N", 0.2418, 0.2207, 0.6113], ["Al", 0.9542, 0.686, 0.7704], ["Al", 0.6243, 0.0034, 0.7758], ["N", 0.6729, 0.426, 0.7904], ["N", 0.2177, 0.975, 0.5121], ["N", 0.223, 0.6733, 0.5729], ["Al", 0.3015, 0.3863, 0.3676], ["Al", 0.7609, 0.8446, 0.6677], ["N", 0.3333, 0.4971, 0.2511], ["Al", 0.3128, 0.116, 0.5038], ["Al", 0.502, 0.4968, 0.2121], ["N", 0.0649, 0.0884, 0.7104], ["O", 0.994, 0.2399, 0.1109], ["O", 0.9743, 0.4364, 0.9669], ["N", 0.1402, 0.3561, 0.317], ["N", 0.6955, 0.6924, 0.7082], ["Si", 0.8058, 0.9388, 0.1427], ["Al", 0.7922, 0.6382, 0.5605], ["N", 0.4194, 0.4915, 0.9438], ["Al", 0.539, 0.7465, 0.7149], ["N", 0.0356, 0.7642, 0.0936], ["Al", 0.764, 0.565, 0.7908], ["Al", 0.7138, 0.7739, 0.8941], ["N", 0.5686, 0.9667, 0.3882], ["Al", 0.8835, 0.704, 0.0504], ["Al", 0.0237, 0.2388, 0.2812], ["Si", 0.9756, 0.2009, 0.785], ["O", 0.0837, 0.668, 0.8668], ["Al", 0.8441, 0.0085, 0.9102], ["N", 0.6365, 0.4891, 0.3086], ["N", 0.8692, 0.1673, 0.3215], ["Al", 0.0773, 0.0752, 0.5411], ["Al", 0.7484, 0.2646, 0.78], ["O", 0.7653, 0.9577, 0.2859], ["Al", 0.1074, 0.5118, 0.8998], ["Al", 0.2433, 0.8368, 0.6215], ["Al", 0.443, 0.6459, 0.9908], ["O", 0.3319, 0.2235, 0.3761], ["N", 0.0524, 0.4632, 0.534], ["N", 0.4286, 0.3423, 0.7613], ["O", 0.714, 0.1327, 0.5124], ["Al", 0.6028, 0.7644, 0.158], ["Si", 0.1783, 0.53, 0.6045], ["O", 0.0861, 0.5909, 0.2802], ["Al", 0.7001, 0.0996, 0.3588], ["N", 0.861, 0.1731, 0.8844], ["O", 0.1866, 0.8648, 0.7694], ["O", 0.0427, 0.844, 0.3655], ["O", 0.8685, 0.5913, 0.4123], ["N", 0.103, 0.2508, 0.8567], ["Al", 0.5844, 0.1822, 0.5882], ["N", 0.3086, 0.1215, 0.8359], ["N", 0.8409, 0.6671, 0.8975], ["N", 0.9897, 0.9367, 0.9191], ["Al", 0.0408, 0.9325, 0.7651], ["O", 0.3307, 0.017, 0.2673], ["N", 0.4975, 0.8962, 0.1203], ["Al", 0.3606, 0.6651, 0.2819], ["Si", 0.3777, 0.667, 0.5613], ["Al", 0.8509, 0.1876, 0.0506], ["N", 0.8848, 0.5582, 0.6785], ["N", 0.1156, 0.0902, 0.3056], ["Al", 0.5878, 0.0252, 0.043], ["Si", 0.1961, 0.1748, 0.7551], ["N", 0.937, 0.0159, 0.4885], ["N", 0.6088, 0.9066, 0.6502], ["Si", 0.0437, 0.9164, 0.0586]]}, "structure_after_r2scan": {"lattice_angstrom": [[11.181, -0.213, 0.038], [-0.213, 11.47, 0.214], [0.038, 0.214, 11.133]], "sites_fractional": [["Al", 0.4752, 0.1632, 0.8403], ["O", 0.0268, 0.2188, 0.4939], ["Al", 0.531, 0.3916, 0.88], ["Al", 0.1137, 0.2936, 0.0172], ["N", 0.9602, 0.8243, 0.6762], ["N", 0.7602, 0.9208, 0.8187], ["Al", 0.2561, 0.1034, 0.9895], ["N", 0.2778, 0.435, 0.518], ["N", 0.3224, 0.7655, 0.9834], ["O", 0.6511, 0.7368, 0.3125], ["Al", 0.5922, 0.2627, 0.1149], ["Al", 0.4556, 0.8653, 0.9386], ["Al", 0.1647, 0.4785, 0.1993], ["N", 0.4505, 0.5925, 0.6765], ["O", 0.4844, 0.3638, 0.143], ["O", 0.5387, 0.2535, 0.9588], ["Al", 0.9554, 0.0256, 0.3212], ["Al", 0.3732, 0.334, 0.6057], ["N", 0.2595, 0.788, 0.2623], ["N", 0.1904, 0.4858, 0.7516], ["Al", 0.7972, 0.2967, 0.2587], ["Al", 0.1375, 0.3278, 0.5091], ["Al", 0.3376, 0.3918, 0.0668], ["N", 0.4356, 0.6495, 0.4225], ["Al", 0.3507, 0.4948, 0.7859], ["Al", 0.696, 0.8587, 0.3944], ["Al", 0.1693, 0.769, 0.9233], ["N", 0.5179, 0.0102, 0.9005], ["O", 0.454, 0.0877, 0.5585], ["N", 0.2041, 0.9672, 0.0634], ["Al", 0.1949, 0.9357, 0.356], ["Al", 0.6501, 0.3748, 0.4291], ["N", 0.901, 0.421, 0.2544], ["N", 0.2621, 0.2283, 0.0904], ["Al", 0.8713, 0.4413, 0.083], ["N", 0.1768, 0.4453, 0.0387], ["N", 0.7543, 0.3111, 0.0953], ["N", 0.7575, 0.0472, 0.0563], ["N", 0.9572, 0.965, 0.1686], ["Al", 0.588, 0.6153, 0.4038], ["N", 0.4027, 0.8141, 0.6071], ["O", 0.5479, 0.1163, 0.1625], ["O", 0.8034, 0.3587, 0.4852], ["N", 0.5466, 0.7468, 0.8931], ["N", 0.7935, 0.7937, 0.5032], ["Al", 0.4847, 0.9951, 0.2573], ["Al", 0.9973, 0.493, 0.3739], ["Al", 0.8645, 0.2004, 0.5097], ["O", 0.8243, 0.5848, 0.1262], ["O", 0.6557, 0.5483, 0.5339], ["Al", 0.95, 0.8514, 0.5069], ["Al", 0.4992, 0.9383, 0.5422], ["Al", 0.3108, 0.8575, 0.1205], ["O", 0.6514, 0.2527, 0.3178], ["Al", 0.562, 0.4646, 0.6528], ["Al", 0.2568, 0.1535, 0.247], ["Al", 0.794, 0.5436, 0.2791], ["N", 0.7549, 0.8099, 0.0894], ["N", 0.4909, 0.6484, 0.1498], ["Al", 0.0988, 0.7417, 0.2471], ["N", 0.6186, 0.1659, 0.7437], ["Al", 0.9045, 0.4222, 0.606], ["N", 0.5339, 0.3359, 0.5409], ["N", 0.8872, 0.273, 0.6779], ["N", 0.2433, 0.2204, 0.6103], ["Al", 0.9553, 0.6843, 0.7676], ["Al", 0.6297, 0.003, 0.7715], ["N", 0.6735, 0.4245, 0.7924], ["N", 0.2119, 0.9745, 0.521], ["N", 0.22, 0.6718, 0.574], ["Al", 0.2965, 0.3857, 0.3629], ["Al", 0.7673, 0.8477, 0.663], ["N", 0.3311, 0.4933, 0.2388], ["Al", 0.3104, 0.1159, 0.5042], ["Al", 0.5043, 0.498, 0.208], ["N", 0.0621, 0.0895, 0.7123], ["O", 0.9948, 0.2336, 0.1111], ["O", 0.9586, 0.4391, 0.9528], ["N", 0.1317, 0.3592, 0.3197], ["N", 0.6972, 0.6969, 0.7141], ["Si", 0.8111, 0.937, 0.1465], ["Al", 0.7906, 0.6391, 0.56], ["N", 0.4187, 0.4934, 0.945], ["Al", 0.5388, 0.7462, 0.7124], ["N", 0.0497, 0.7678, 0.0824], ["Al", 0.763, 0.5654, 0.7935], ["Al", 0.7141, 0.7715, 0.8792], ["N", 0.5742, 0.9685, 0.3906], ["Al", 0.8842, 0.7116, 0.0475], ["Al", 0.0282, 0.2331, 0.2827], ["Si", 0.976, 0.2014, 0.7833], ["O", 0.0815, 0.6541, 0.8637], ["Al", 0.8461, 0.0105, 0.9128], ["N", 0.6344, 0.4935, 0.309], ["N", 0.8686, 0.17, 0.3225], ["Al", 0.0713, 0.0717, 0.5408], ["Al", 0.7472, 0.2675, 0.7814], ["O", 0.77, 0.9611, 0.2893], ["Al", 0.0995, 0.4996, 0.8929], ["Al", 0.2388, 0.8327, 0.6267], ["Al", 0.4413, 0.6468, 0.9891], ["O", 0.3282, 0.2294, 0.3742], ["N", 0.0498, 0.4607, 0.5329], ["N", 0.4324, 0.3592, 0.7533], ["O", 0.7122, 0.1386, 0.5146], ["Al", 0.6037, 0.7672, 0.1591], ["Si", 0.177, 0.5271, 0.6014], ["O", 0.0876, 0.5895, 0.273], ["Al", 0.702, 0.0989, 0.3618], ["N", 0.8586, 0.174, 0.8822], ["O", 0.1839, 0.8582, 0.7794], ["O", 0.0529, 0.8325, 0.3713], ["O", 0.87, 0.59, 0.4092], ["N", 0.1052, 0.249, 0.8559], ["Al", 0.5806, 0.1856, 0.5865], ["N", 0.3123, 0.1252, 0.8378], ["N", 0.8405, 0.6714, 0.8969], ["N", 0.9937, 0.9491, 0.9249], ["Al", 0.0431, 0.932, 0.7702], ["O", 0.3347, 0.0206, 0.2884], ["N", 0.4961, 0.8953, 0.1252], ["Al", 0.3618, 0.6612, 0.2781], ["Si", 0.3756, 0.671, 0.56], ["Al", 0.849, 0.1932, 0.046], ["N", 0.8838, 0.561, 0.6779], ["N", 0.1157, 0.0908, 0.3114], ["Al", 0.5914, 0.0225, 0.0455], ["Si", 0.197, 0.1737, 0.7563], ["N", 0.9335, 0.0073, 0.4869], ["N", 0.6118, 0.9056, 0.6482], ["Si", 0.0536, 0.9224, 0.0617]]}, "run_times": ["r²SCAN and HSE06 on the channel's crystal in our DFT code (8 atoms): 8 s on 16 vCPUs (Intel Xeon).", "melt and quench of the insulator on the channel with PET-MAD, 10 runs (308 atoms): 922 to 2,103 s each on 16 vCPUs (AMD EPYC, Intel Xeon).", "r²SCAN relaxation of the stack in our DFT code, 10 runs (404 atoms): 132 to 825 s each on 16 vCPUs (AMD EPYC, Intel Xeon).", "melt, quench and vibrations of the glass with PET-MAD, on its energy's gradient, 6 runs (131 atoms): 4,932 to 5,283 s each on 4 vCPUs (AMD EPYC).", "r²SCAN relaxation of the glass in our DFT code, 6 runs (131 atoms): 84 to 414 s each on 16 vCPUs (AMD EPYC, Intel Xeon).", "levels of the glass in our DFT code, once with HSE06 and twice with dielectric-dependent PBE0, 6 runs (131 atoms): 136 to 345 s each on 16 vCPUs (AMD EPYC, Intel Xeon)."]}